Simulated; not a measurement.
{"formula": "LiMo6Se8", "space_group": "R-3", "property": "electric field gradients and quadrupole couplings", "method": {"name": "r²SCAN", "program": "dft", "known_error": "In our tests on 74 crystals, 83 quadrupole couplings of various elements lay typically 10% from the measured ones, and within 25% four times in five, though small ones can be far off."}, "notes": ["The gradients are for atoms at rest. Vzz is the tensor's principal value of largest size. A coupling is the size of eQVzz/h, for the isotope's tabulated quadrupole moment Q (Stone, IAEA, INDC(NDS)-0833, 2021). A site's number counts its element's sites in the structure's order."], "caution": "Some of these results are doubtful; see the notes after them.", "structure": {"cell": {"a": 9.772, "c": 11.375}, "sites": [["Li", "3a", 0, 0, 0], ["Mo", "18f", 0.0162, 0.1647, 0.4018], ["Se", "6c", 0, 0, 0.2241], ["Se", "18f", 0.0099, 0.3784, 0.2525]], "relaxed_in": "r²SCAN", "starting_structure": "a calculated one from the Materials Project"}, "values": {"sites": {"Li": {"Vzz_1e21_V_per_m2": -0.17, "asymmetry": 0.0, "Vzz_axis": "along c (towards a neighbouring Se)", "isotope": "7Li", "quadrupole_coupling_size_MHz": 0.163, "highest_NQR_line_MHz": 0.081}, "Mo": {"Vzz_1e21_V_per_m2": 2.83, "asymmetry": 0.26, "isotope": "95Mo", "quadrupole_coupling_size_MHz": 1.51, "highest_NQR_line_MHz": 0.446}, "Se1": {"Vzz_1e21_V_per_m2": -1.75, "asymmetry": 0.0}, "Se2": {"Vzz_1e21_V_per_m2": -7.92, "asymmetry": 0.81}}}, "ground_state": {"method": "r²SCAN", "program": "dft", "energy_above_hull_meV_per_atom": 25, "magnetic_order": "none"}, "notes_on_the_results": {"notes": ["At Mo, Se1 and Se2, a coarser mesh of k-points may change the gradient by up to a quarter, or by 0.04 × 10²¹ V/m² where it is small.", "Where the asymmetry is near 1, Vzz's sign and axis say little."]}, "run_times": {"this_property": ["r²SCAN single point with electric field gradients, 2 runs (15 atoms): 12 s (275 k-points) and 34 s (648 k-points) on 16 vCPUs (AMD EPYC)."]}}